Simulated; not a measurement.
{"formula": "SiAs4Se8", "space_group": "F-43m", "property": "point defect", "of": {"defect": "Se on As's site"}, "method": {"name": "r²SCAN+rVV10 supercell at one k-point, searched from several starting structures in PBEsol, corrected for its size, and set against HSE06's band edges", "program": "VASP 6.6.1, with our DFT code for the band edges and the permittivity, and pydefect 0.10.1 for the correction"}, "notes": ["Charges from +1 to −1 were calculated, in a supercell of 52 atoms whose images lie 10.9 Å apart. There, at one mean-value k-point, away from Γ, VASP relaxed twelve defect structures with PBEsol, and then, with r²SCAN+rVV10, the best at each charge that the defect held. A relaxation stops, often at its first step in the second functional, once it is predicted to gain under 4 meV more in the first or 8 meV in the second, and that gain is counted. One that runs out of steps may have up to 50 meV left. The size correction (after Kumagai and Oba) uses a static permittivity of 28."], "caution": "Some of these results are doubtful; see the notes after them.", "structure": {"cell": {"a": 10.911}, "sites": [["Si", "4a", 0, 0, 0], ["As", "16e", 0.3853, 0.3853, 0.3853], ["Se", "16e", 0.1207, 0.1207, 0.1207], ["Se", "16e", 0.6193, 0.6193, 0.6193]], "relaxed_in": "r²SCAN+rVV10", "starting_structure": "a calculated one from the Open Quantum Materials Database"}, "values": {"host_band_gap_eV": 1.03, "stable_charges": [1, 0, -1], "transition_levels": [{"charges": "+1/0", "above_valence_band_eV": 0.61, "below_conduction_band_eV": 0.42}, {"charges": "0/-1", "above_valence_band_eV": 0.78, "below_conduction_band_eV": 0.25}], "formation_energy_with_fermi_level_at_valence_band_top_eV": {"+1": 0.47, "0": 1.07, "-1": 1.86}, "formation_energy_with_fermi_level_in_mid_gap_eV": 0.98, "growth_for_these_energies": {"favours_the_defect": "most", "chemical_potentials_from_elements_at_0_K_eV": {"Se": 0.0, "As": -0.34}, "in_equilibrium_with": ["the phases into which the crystal would decompose, in its place", "elemental Se", "solid As₂Se₃ from the Materials Project"]}, "opposite_growth": {"chemical_potentials_from_elements_at_0_K_eV": {"Se": -0.23, "As": 0.0}, "in_equilibrium_with": ["the phases into which the crystal would decompose, in its place", "elemental As", "solid As₂Se₃ from the Materials Project"], "adds_to_formation_energy_eV": 0.57}, "unpaired_electrons": {"+1": 0, "0": 1, "-1": 0}, "capture_of_a_carrier": {"charge_before": 0, "captures": "hole", "zero_phonon_line_eV": 0.61, "relaxation_energy_eV": 0.4, "mean_phonon_energy_meV": 14, "huang_rhys_factor": 28.7, "classical_barrier_to_nonradiative_capture_eV": 0.03, "emission_peak_if_radiative_eV": null, "emission_width_at_300_K_eV": null}}, "ground_state": {"method": "r²SCAN+rVV10", "program": "our DFT code", "energy_above_hull_meV_per_atom": 49, "magnetic_order": "none"}, "notes_on_the_results": {"notes": ["Aligned by the mean electrostatic potential, HSE06's valence-band top lies 0.15 eV below r²SCAN+rVV10's, and its conduction-band bottom 0.18 eV above r²SCAN+rVV10's, whose gap is 0.69 eV with the supercell's settings. Unless it is said below, a deep level stays put while those edges move, so its depth changes by that edge's shift.", "At a charge of +1, it has 6 Se at 2.52 to 2.92 Å, where As had 6 Se at 2.56 to 2.89 Å. At a charge of 0, with one unpaired electron and 74% of the atoms' spin on three Se, it has 5 Se at 2.46 to 2.99 Å, where As had 6 Se at 2.56 to 2.89 Å (of which 1 Se is now 3.09 Å away). At a charge of −1, it has 3 Se at 2.39 to 2.87 Å, where As had 6 Se at 2.56 to 2.89 Å (of which 3 Se are now 3.40 to 3.51 Å away), and lies 1.0 Å off the site.", "These energies put the crystal 49 meV per atom above its competing phases of other formulas, so it is taken as level with them, which narrows the chemical potentials' range or fixes them.", "At a charge of 0 the defect can capture a hole from the valence-band top, which frees 0.61 eV. The atoms then move, by 5.7 amu^½ Å in mass-weighted distance, and give 0.40 eV to phonons, so the emission peaks at 0.21 eV. Of that relaxation, 0.05 eV is the correction for the cell's size, mostly for the ions' polarisation beyond it. The motion and its forces are only those within the cell. By the forces that set off that motion, the phonons' mean energy is 14 meV, and so the Huang–Rhys factor is 29. That makes the band 0.18 eV wide at half its height in the cold, and 0.34 eV at 300 K. The two states' parabolas cross 0.03 eV up, which is the classical barrier to capture without light. Any error in HSE06's gap passes into these energies. Stiff modes rule the phonons' mean energy, so the Huang–Rhys factor is a lower bound. By these energies so much of what the capture frees goes to phonons that it would hardly give light, so its peak and width are only for information. In our tests in GaN, this method's emission peaks were 0.15 to 0.9 eV too low.", "The charge 0 is stable by only 0.09 eV, which is within this method's error, so it may not be stable at all. Only the nearest neighbours are listed, so longer bonds may be left out.", "The remaining notes are on the crystal's structure and ground state.", "At its size, the gap in r²SCAN+rVV10 is typically 20 to 40% too narrow, by our tests, and can be under half the real one."], "on_the_method": {"known_error": "This sort of defect wasn't checked systematically, but donors' levels deeper than 0.1 eV were 0.4 eV from measured ones on average, and anion vacancies' 0.6 eV; formation energies were 0.5 eV off for Schottky and Frenkel pairs, nearly all in halides, and a like calculation of neutral oxygen vacancies was 0.8 eV off."}}, "run_times": {"this_property": ["Our DFT code, r²SCAN single point, 2 runs (13 atoms): 17 s (5×5×5 k-mesh) and 18 s (3×3×3 k-mesh) on 4 vCPUs (Intel Xeon Platinum 8259CL).", "Our DFT code, r²SCAN single point with band energies, 2 runs (13 atoms, 4×4×4 k-mesh): 17 s (bands at 21 k-points) and 30 s (bands at 34 k-points) on 4 vCPUs.", "Our DFT code, HSE06 single point (13 atoms, 4×4×4 k-mesh): 64 s on 16 vCPUs (AMD EPYC).", "Our DFT code, r²SCAN single point with band energies (13 atoms, 4×4×4 k-mesh, bands at 4 k-points): 14 s on 4 vCPUs (AMD EPYC).", "Our DFT code, r²SCAN DFPT Γ-point phonons, permittivity and Born charges with their ground state (13 atoms, 4×4×4 k-mesh, 6×6×6 k-mesh for the density and further k-points of its own for the field's response): 80 s on 16 vCPUs (AMD EPYC).", "pydefect, finite-size charge corrections, 21 runs: 2 to 4 s each on 4 vCPUs, summing to 50 s.", "Its runs, timed or not, include those on the perfect crystal, and any on an element, but not those behind its hull of competing phases."]}}